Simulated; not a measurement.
{"formula": "Nb3Mo5", "space_group": "Imm2", "property": "relaxed structure and formation energy", "method": {"name": "r²SCAN", "program": "dft", "known_error": "On alloys and other crystals with few anions or none in our tests, it missed measured formation enthalpies by 0.05 eV per atom and volumes by 1.5% on average. Its competing phases and elements may have used any of our builds. Put on one zero, their energies agreed within 0.13 meV per atom in nine of ten, but about one magnetic run in fifty ended in another state."}, "notes": ["A learned potential took the relaxation's first steps, and DFT finished it. No distortion of lower symmetry was looked for, except any that an order of spins or orbitals brings, so the crystal may be unstable against one.", "The hull is built from a list of measured and predicted phases of these elements, in the same method. Most of those were relaxed by a learned potential and then loosely by DFT, which in a few left the potential's cell as it was.", "In our tests the cohesive energies of 22 transition metals missed by 0.4 eV per atom on average, and a compound carries its elements' errors in proportion.", "The states at the Fermi level are averaged over about 0.1 eV.", "A label such as Nb1 counts that element's sites, in the structure's order.", "The formation energy is relative to bcc Nb and bcc Mo."], "values": {"formation_energy_eV_per_atom": -0.108, "energy_above_hull_meV_per_atom": 14, "cohesive_energy_eV_per_atom": 6.04, "band_gap_eV": 0.0, "states_at_fermi_level_per_eV_per_atom": 0.49, "unenhanced_sommerfeld_coefficient_mJ_per_K2_per_mol_of_atoms": 1.16, "density_g_per_cm3": 9.59, "volume_Å3_per_atom": 16.42, "magnetic_order": "none", "dimensions_of_bonding": 3, "is_polar": true, "nearest_neighbours_Å": {"Mo–Mo": 2.72, "Nb–Mo": 2.72}, "neighbours": {"Nb1": "10 Mo (6 at 2.72 to 2.77 and 4 at 3.17 to 3.22 Å) and 4 Nb (2 at 2.86 and 2 at 3.20 Å)", "Nb2": "10 Mo (8 at 2.76 to 2.83 and 2 at 3.18 Å) and 4 Nb (2 at 3.19 and 2 at 3.20 Å)", "Nb3": "8 Mo (4 at 2.77, 2 at 2.79 and 2 at 3.23 Å) and 6 Nb (2 at 2.86, 2 at 3.19 and 2 at 3.20 Å)", "Mo1": "8 Mo (2 at 2.75, 2 at 2.78 and 4 at 3.20 Å) and 6 Nb (4 at 2.77 and 2 at 3.23 Å)", "Mo2": "8 Mo (2 at 2.72 and 6 at 3.17 to 3.27 Å) and 6 Nb (4 at 2.77 and 2 at 2.79 Å)", "Mo3": "10 Mo (8 at 2.72 to 2.78 and 2 at 3.20 Å) and 4 Nb (2 at 3.17 and 2 at 3.18 Å)", "Mo4": "4 Nb (2 at 2.72 and 2 at 2.76 Å) and 10 Mo (4 at 2.77, 2 at 3.17 and 4 at 3.20 Å)", "Mo5": "6 Mo (2 at 2.75, 2 at 3.20 and 2 at 3.27 Å) and 8 Nb (4 at 2.77, 2 at 2.83 and 2 at 3.22 Å)"}, "lowest_mixture_of_other_formulas": [{"formula": "Nb2Mo3", "space_group": "I4/mmm", "share_of_atoms": 0.625, "formation_energy_eV_per_atom": -0.128, "structure_is_by_analogy": true}, {"formula": "NbMo2", "space_group": "I4/mmm", "share_of_atoms": 0.375, "formation_energy_eV_per_atom": -0.114, "structure_is_from": "OQMD"}], "energy_above_that_mixture_meV_per_atom": 14}, "structure": {"cell": {"a": 3.201, "b": 4.521, "c": 18.159}, "sites": [["Nb", "2a", 0, 0, 0], ["Nb", "2a", 0, 0, 0.2453], ["Nb", "2b", 0, 0.5, 0.3694], ["Mo", "2a", 0, 0, 0.4968], ["Mo", "2a", 0, 0, 0.7436], ["Mo", "2b", 0, 0.5, 0.1221], ["Mo", "2b", 0, 0.5, 0.6213], ["Mo", "2b", 0, 0.5, 0.8739]], "relaxed_in": "r²SCAN", "before_relaxation": {"source": "a calculated one from the Alexandria database", "space_group": "Imm2", "cell": {"a": 3.211, "b": 4.546, "c": 18.225}, "sites": [["Nb", "2a", 0, 0, 0], ["Nb", "2a", 0, 0, 0.2455], ["Nb", "2b", 0, 0.5, 0.3697], ["Mo", "2a", 0, 0, 0.4968], ["Mo", "2a", 0, 0, 0.7439], ["Mo", "2b", 0, 0.5, 0.1223], ["Mo", "2b", 0, 0.5, 0.6214], ["Mo", "2b", 0, 0.5, 0.8741]]}}, "notes_on_the_results": {"notes": ["Another structure of this formula, one from Alexandria in space group Im-3m, lies 4 meV per atom below the crystal, which counts as a tie, and has nearly the same volume.", "No lower state came from starting with parallel spins."]}, "run_times": {"relaxation_and_ground_state": ["The learned potential PET-MAD, first guess at the structure, which DFT may not use (8 atoms): 11 s on 4 vCPUs (AMD EPYC).", "r²SCAN single point, 5 runs (8 atoms): from 12 s (64 k-points, spin-polarised) to 27 s (336 k-points, spin-polarised, light settings) on 4 vCPUs (Intel Xeon), summing to 1.8 min.", "r²SCAN relaxation, 2 runs (8 atoms): 12 s (336 k-points, 6 steps) and 18 s (640 k-points, 5 steps) on 16 vCPUs.", "r²SCAN single point with band energies (8 atoms, 400 k-points, bands at 282 k-points): 12 s on 16 vCPUs (AMD EPYC).", "Together these used 19 vCPU-minutes."]}}